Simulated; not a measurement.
{"title": "A matched pair for the selective deposition of Mo: Mo(CO)₆, with no inhibitor, on NH-covered TiN and on SiO₂", "precursor": "Mo(CO)₆ [hexacarbonylmolybdenum]", "co-reactant": "H₂ [hydrogen]", "series": ["Selective deposition: Mo(CO)₆ [hexacarbonylmolybdenum], with no inhibitor, on two surfaces. The first is each member in turn, and the second is amorphous SiO₂ with 4.1 OH per nm²", "Selective deposition: each precursor, with no inhibitor, on two surfaces. The first is TiN(111), with a full layer of NH in the places of the next N, and the second is amorphous SiO₂ with 4.1 OH per nm²"], "method": "Plane-wave PAW DFT, on periodic slabs. Learned potentials quenched any glass and proposed the poses and paths, and r²SCAN+rVV10 refined the lowest, so it gives the structures, bond lengths and charges. The other functionals' energies are single points on those structures, with hybrids only where the slab has a gap. A lower pose or path may exist, and only a few sorts of first reaction were searched.", "known_errors": "Such calculations failed our test of whether they predict a measured selectivity. A kinetic rule, which we fixed beforehand, turned their energies into a call of growth on one surface, on the other, or with no selectivity. It was right for 22 of 50 published cases (44%), where always saying “no selectivity” is right for 25. Of the 25 selective cases it got 6 and had 3 backwards, and it called 9 of the other 25 selective. Where all the functionals agreed it was right for 19 of 38. On 24 further cases it got 11, as does that same guess. This tests the slabs, the energies and that rule together, and says nothing of any one energy's accuracy. The simpler comparisons of rates that are given here weren't tested themselves, and neither they nor the methods' agreement should be read as a forecast of whether or where a film grows. Each surface is one small, ideal patch, which is taken to stay as it is. A rate is that of the most reactive site that was found, however scarce, so a face with few such sites can seem as reactive as one with many. Steps, grain boundaries, dirt, later reactions, the precursor's decomposition in the gas and the growth of nuclei are left out, so a ratio of first steps' rates isn't a film's selectivity. This method's transition states missed our check against measurements: r²SCAN+rVV10 put 18 of 19, mostly of small molecules on silicon and metals, lower against the gas than experiments do, and was off by 0.38 eV on average (76% of their mean size, or 3.7 decades in a rate at 250 °C), and rev-vdW-DF2 by 0.30 eV (59%). A second check judged r²SCAN+rVV10's mean errors by pass marks that we fixed beforehand. Its measurements are mostly of small molecules, and its desorptions mostly of weakly bound ones, near 200 K. The 55 free-energy barriers to desorption from metals were 22% off, mostly too high, which passes, but is no better than guessing one value for all (rev-vdW-DF2 was 30% off, mostly too low, and misses). Without Au and Ag r²SCAN+rVV10's error is 32%, which would miss. The 31 on bare oxides and graphite were 18% off, which passes (rev-vdW-DF2 was 29% off, and misses). The 20 prefactors of desorption were 1.5 decades off, mostly too high, which only just passes, but is no better than guessing one value for all. The 16 free-energy barriers to a first reaction on metals were 26% off, mostly too low, which misses (rev-vdW-DF2 was 26% off, mostly too low, and misses). The 14 free-energy barriers to a layer's decomposition on metals were 51% off, mostly too high, which misses, and is no better than guessing one value for all (rev-vdW-DF2 was 50% off, and misses). The worst was four times too high, in a perfect layer that left its fragments no free site, and 3 more layers gave no value. The 10 chances that a precursor reacts at a collision were 4.2 decades off, too high in 8, which misses, and is no better than guessing one value for all (rev-vdW-DF2 was 4.0 decades off, too high in 8, and misses). About half of those references are our estimates from the dose that saturates a face, whereas the calculation is for its best site. The 12 chances that H₂ or CH₄ reacts at a collision with a metal were 1.6 decades off, too high in 12, which passes (rev-vdW-DF2 was 1.0 decades off, too high in 10, and passes). The 43 full layers' densities were 27% off, which misses. On metals the outcome was right for 42 of 43 molecules that react on heating, and 18 of 27 that leave whole, which misses. Another 5 of its slowest cases hadn't ended. No rate was checked for a precursor of Mo, Ru or Hf, on a native oxide, or for any precursor on a layer. The SiO₂ slab isn't in its lowest form. The values here count from the slab as it was prepared, unless they say otherwise.", "definitions": "Energies are electronic ones, in eV, with no zero-point term. A binding energy, a top and a reaction energy count from the surface and the molecule apart, and are negative where they lie lower. A reaction's top is its highest saddle, or what stands in for one, and its products may lie higher still. Its barrier is that top above the whole molecule's bound state, as it's given. No barrier was searched between that state and the gas or a path's start, so the desorption barrier is taken as the binding's size. A reaction's values are those of the site where its path was followed, and its product may lie lower at another. A table of the fastest reaction's rates takes each method's own fastest at each temperature. A star marks what is bound to the surface, and ·H a molecule or ligand that has taken up a hydrogen.", "rates": {"about": "Rates are by transition-state theory, from each named method's energies on r²SCAN+rVV10's structures, with a value for each temperature. The spread is the range of the methods' logarithms. rev-vdW-DF2 and optB88-vdW are close kin, so their agreement shows little. Gases are ideal, with their translation, rigid rotation, symmetry number and spin. Calculated vibrations are r²SCAN+rVV10's harmonic ones, of the whole molecule and of the surface's light atoms that it engages. A small imaginary one counts as real, and any under 50 cm⁻¹ is raised to that. Every site is taken to cover 0.2 nm², to match the calculated one, to ignore its neighbours and to trap each molecule that strikes it while it's empty. Desorption follows from that by detailed balance. “At once” marks a constant over kT/h, about 10¹³ s⁻¹, where this theory fails and no spread is given. A reaction's rate is how fast an unreacted site is converted for good, if that were its only reaction. A product can fall back until its by-product leaves, or until a further step uses it up, which is assumed to take a second. Only the time that a site spends unreacted is counted, so a rate can exceed that step's. The rate includes the wait for a molecule, so it can't exceed the collisions, and methods that all reach that limit may still differ on the barrier. Tunnelling, other conformers and a weakly bound molecule's free gliding are left out, so the spread isn't the whole error. These are single steps on an ideal face, and not rates of growth.", "celsius": [150, 250, 350], "pressures_Pa": {"precursor": 10, "co-reactant": 100}}, "surfaces": {"NH-covered TiN": {"is": "TiN(111), with a full layer of NH in the places of the next N", "note": "The full, ordered layer is an idealised ending.", "work_function_eV": {"r²SCAN+rVV10": 2.49}}, "SiO₂": {"is": "amorphous SiO₂ with 4.1 OH per nm²", "note": "This is one patch of 1.5 nm² of one glass, whose sites differ from each other and from other patches'. It has strained small rings, and hollows about 5 Å deep.", "slab's_band_edges_from_the_vacuum_eV": {"r²SCAN+rVV10": {"highest_filled": -8.15, "lowest_empty": -1.93}, "HSE06-D3(BJ)": {"highest_filled": -9.09, "lowest_empty": -1.75}}}}, "precursor_on_the_clean_surfaces": {"NH-covered TiN": {"cell": "0.93 nm², 120 atoms before the gas, 3×3 k-points and 540 eV", "whole_molecule": {"held_by": "no bond or hydrogen bond, going by distances", "shortest_distances_Å": {"its O to the face's H": 2.45}, "bader_charge_of_the_bound_molecule_e": -0.13, "binding_energy_eV": {"r²SCAN+rVV10": -0.46, "rev-vdW-DF2": -0.36, "optB88-vdW": -0.54, "spread": "0.18 eV (39%)"}, "vibrations": "calculated", "desorption": {"log10_prefactor_per_second_at_250_C": 16.3, "log10_rate_constant_per_second": {"r²SCAN+rVV10": [12.0, 12.9, "at once"], "rev-vdW-DF2": ["at once", "at once", "at once"], "optB88-vdW": [11.1, 12.1, 12.8]}}}, "fastest_reaction_by_r²SCAN+rVV10_at_250_C": {"equation": "Mo(CO)₆ → Mo(CO)₅* + CO", "doubts": ["Some of these results are doubtful; see the notes after them."], "sort": "loss of its CO to the gas", "lengths_at_its_top_Å": {"Mo–C, parting": 3.34}, "barrier_eV": {"r²SCAN+rVV10": 1.29, "rev-vdW-DF2": 1.3, "optB88-vdW": 1.22, "spread": "0.08 eV (6%)"}, "top_eV": {"r²SCAN+rVV10": 0.83, "rev-vdW-DF2": 0.93, "optB88-vdW": 0.69, "spread": "0.24 eV (29%)"}, "reaction_energy_with_the_by_product_in_the_gas_eV": {"r²SCAN+rVV10": 0.65, "rev-vdW-DF2": 0.75, "optB88-vdW": 0.54, "spread": "0.21 eV (32%)"}, "desorption_barrier_of_the_by_product_eV": {"r²SCAN+rVV10": 0.2, "rev-vdW-DF2": 0.19, "optB88-vdW": 0.26, "spread": "0.07 eV (35%)"}, "vibrations": "calculated", "log10_prefactor_per_second_at_250_C": 13.6, "notes_on_the_results": {"doubts": ["Another proposed path, which might be lower, came to nothing in DFT."]}}, "log10_rate_of_the_fastest_reaction_per_site_per_second": {"r²SCAN+rVV10": [-9.4, -7.4, -6.0], "rev-vdW-DF2": [-10.6, -8.4, -6.8], "optB88-vdW": [-7.7, -6.0, -4.9], "spread": [2.9, 2.4, 1.9]}}, "SiO₂": {"cell": "1.45 nm², 101 atoms before the gas, 1×1 k-points and 540 eV", "whole_molecule": {"held_by": "2 hydrogen bonds between its O and the face's H", "shortest_distances_Å": {"its O to the face's H": 1.9}, "bader_charge_of_the_bound_molecule_e": 0.0, "binding_energy_eV": {"r²SCAN+rVV10": -0.76, "rev-vdW-DF2": -0.64, "optB88-vdW": -0.95, "HSE06-D3(BJ)": -0.89, "ωB97M-V": -0.78, "spread": "0.31 eV (41%)"}, "vibrations": "calculated", "desorption": {"log10_prefactor_per_second_at_250_C": 17.6, "log10_rate_constant_per_second": {"r²SCAN+rVV10": [9.9, 11.4, 12.3], "rev-vdW-DF2": [11.3, 12.5, "at once"], "optB88-vdW": [7.5, 9.5, 10.8], "HSE06-D3(BJ)": [8.3, 10.1, 11.3], "ωB97M-V": [9.6, 11.1, 12.2], "spread": [3.8, 3.0, null]}}}, "fastest_reaction_by_r²SCAN+rVV10_at_250_C": {"equation": "Mo(CO)₆ → Mo(CO)₅* + CO", "sort": "loss of its CO to the gas", "lengths_at_its_top_Å": {"Mo–C, parting": 3.02, "Mo–O, forming": 2.88}, "barrier_eV": {"r²SCAN+rVV10": 1.13, "rev-vdW-DF2": 1.16, "optB88-vdW": 1.09, "HSE06-D3(BJ)": 1.14, "ωB97M-V": 0.99, "spread": "0.17 eV (15%)"}, "top_eV": {"r²SCAN+rVV10": 0.37, "rev-vdW-DF2": 0.52, "optB88-vdW": 0.14, "HSE06-D3(BJ)": 0.25, "ωB97M-V": 0.22, "spread": "0.38 eV (103%)"}, "reaction_energy_with_the_by_product_in_the_gas_eV": {"r²SCAN+rVV10": 0.25, "rev-vdW-DF2": 0.41, "optB88-vdW": 0.06, "HSE06-D3(BJ)": 0.16, "ωB97M-V": 0.05, "spread": "0.36 eV (144%)"}, "desorption_barrier_of_the_by_product_eV": {"r²SCAN+rVV10": 0.11, "rev-vdW-DF2": 0.09, "optB88-vdW": 0.14, "HSE06-D3(BJ)": 0.12, "ωB97M-V": 0.11, "spread": "0.05 eV (45%)"}, "vibrations": "calculated", "log10_prefactor_per_second_at_250_C": 13.3}, "log10_rate_of_the_fastest_reaction_per_site_per_second": {"r²SCAN+rVV10": [-5.7, -4.7, -4.0], "rev-vdW-DF2": [-7.4, -6.1, -5.2], "optB88-vdW": [-2.9, -2.5, -2.1], "HSE06-D3(BJ)": [-4.2, -3.5, -3.0], "ωB97M-V": [-3.8, -3.2, -2.7], "spread": [4.5, 3.6, 3.1]}}}, "co_reactant_on_the_clean_surface": {"NH-covered TiN": {"cell": "0.93 nm², 120 atoms before the gas, 3×3 k-points and 540 eV", "whole_molecule": {"held_by": "no bond or hydrogen bond, going by distances", "shortest_distances_Å": {"its H to the face's H": 2.31}, "bader_charge_of_the_bound_molecule_e": 0.0, "binding_energy_eV": {"r²SCAN+rVV10": -0.06, "rev-vdW-DF2": -0.06, "optB88-vdW": -0.07, "spread": "0.01 eV"}, "vibrations": "calculated", "desorption": {"log10_rate_constant_per_second": {"r²SCAN+rVV10": ["at once", "at once", 13.0], "rev-vdW-DF2": ["at once", 13.0, 13.0], "optB88-vdW": [12.9, 12.9, 12.8], "spread": [null, null, 0.2]}}}, "reactions": "None was found, of the sorts that are searched."}}, "co_reactant_on_what_the_precursor_leaves_at_250_C": {"SiO₂": {"the_fragment": "It's the product of Mo(CO)₆ → Mo(CO)₅* + CO. The fragment is taken as given. By r²SCAN+rVV10 at 250 °C and 10 Pa it forms at 10^-4.7 s⁻¹ for each site. An atom that is called the face's may be the fragment's.", "cell": "1.45 nm², 112 atoms before the gas, 1×1 k-points and 540 eV", "doubts": ["Some of these results are doubtful; see the notes after them."], "whole_molecule": {"held_by": "no bond or hydrogen bond, going by distances", "shortest_distances_Å": {"its H to the face's Si": 3.43}, "bader_charge_of_the_bound_molecule_e": 0.0, "binding_energy_eV": {"r²SCAN+rVV10": -0.07, "rev-vdW-DF2": -0.12, "optB88-vdW": -0.1, "HSE06-D3(BJ)": -0.1, "ωB97M-V": -0.05, "spread": "0.07 eV"}, "vibrations": "calculated", "desorption": {"log10_prefactor_per_second_at_250_C": 11.3, "log10_rate_constant_per_second": {"r²SCAN+rVV10": [11.5, 11.5, 11.5], "rev-vdW-DF2": [10.9, 11.0, 11.0], "optB88-vdW": [11.2, 11.2, 11.2], "HSE06-D3(BJ)": [11.1, 11.2, 11.2], "ωB97M-V": [11.7, 11.7, 11.6], "spread": [0.8, 0.7, 0.6]}}}, "fastest_reaction_by_r²SCAN+rVV10_at_250_C": {"equation": "Mo(CO)₅* + H₂ → Mo(CO)₅(H₂), which leaves the face", "sort": "displacement of the whole fragment from the face", "lengths_at_its_top_Å": {"Mo–O, parting": 3.05, "Mo–H, forming": 2.65}, "barrier_eV": {"r²SCAN+rVV10": 0.42, "rev-vdW-DF2": 0.44, "optB88-vdW": 0.45, "HSE06-D3(BJ)": 0.39, "ωB97M-V": 0.41, "spread": "0.06 eV (14%)"}, "top_eV": {"r²SCAN+rVV10": 0.35, "rev-vdW-DF2": 0.31, "optB88-vdW": 0.36, "HSE06-D3(BJ)": 0.29, "ωB97M-V": 0.36, "spread": "0.07 eV (20%)"}, "reaction_energy_with_the_by_product_in_the_gas_eV": {"r²SCAN+rVV10": 0.83, "rev-vdW-DF2": 0.69, "optB88-vdW": 1.06, "HSE06-D3(BJ)": 0.88, "ωB97M-V": 0.79, "spread": "0.37 eV (45%)"}, "desorption_barrier_of_the_by_product_eV": {"r²SCAN+rVV10": 0.82, "rev-vdW-DF2": 0.72, "optB88-vdW": 0.97, "HSE06-D3(BJ)": 0.97, "ωB97M-V": 0.81, "spread": "0.25 eV (30%)"}, "vibrations": "calculated", "log10_prefactor_per_second_at_250_C": 10.7}, "log10_rate_of_the_fastest_reaction_per_site_per_second": {"r²SCAN+rVV10": [0.0, 1.2, 1.9], "rev-vdW-DF2": [0.7, 1.6, 2.2], "optB88-vdW": [-2.5, -0.1, 1.4], "HSE06-D3(BJ)": [-0.3, 1.5, 2.3], "ωB97M-V": [0.1, 1.2, 1.9], "spread": [3.2, 1.7, 0.9]}, "other_reactions": [{"equation": "Mo(CO)₅* + H₂ → Mo(CO)₄(H₂)* + CO", "doubts": ["Some of these results are doubtful; see the notes after them."], "r²SCAN+rVV10": {"top_eV": 1.08, "reaction_energy_with_the_by_product_in_the_gas_eV": 0.98}, "notes_on_the_results": {"doubts": ["Its saddle is DFT's version of a proposed path's top, and wasn't joined to the reactants and the product, so a higher one may lie on the way."]}}], "notes_on_the_results": {"doubts": ["D3's coefficients for Mo switch near these structures, by a step of about 0.08 eV for each such atom, so HSE06-D3(BJ)'s values are less sure."]}}}, "comparison": {"about": "These are calculated steps on ideal slabs, and no forecast of whether or where a film grows, even where the methods agree. A rule that we built on such steps called 22 of 50 published cases of selective deposition rightly (44%), where always saying “no selectivity” gets 25. What follows comes from the same states as the rates above. The precursor's uptake is how often an empty site gains it for at least a second. Where the bound molecule stays that long, every collision is assumed to count, less any that a calculated saddle before that state turns back. Otherwise it's the collisions times the chance of its likeliest reaction that leaves its central atom there. It has a range where a product can fall back or carry that atom off, or where the whole molecule, if it ignored its neighbours, would fill most sites but leaves within a second, as the further step that uses that state up takes a second or no time. Where r²SCAN+rVV10 has a by-product leave within that second, its calculated exit is the further step, and gives no range.", "log10_of_the_precursor's_uptake_on_NH-covered TiN_over_that_on_SiO₂": {"r²SCAN+rVV10": [-3.7, -2.7, -2.0], "rev-vdW-DF2": [-3.2, -2.3, -1.7], "optB88-vdW": [-4.8, -3.6, -2.8], "spread": [1.6, 1.3, 1.1]}, "at_250_C": "By r²SCAN+rVV10, on NH-covered TiN the precursor is taken up by reacting (Mo(CO)₆ → Mo(CO)₅* + CO), at about 10^-7 s⁻¹. On NH-covered TiN that reaction may have an easier way than the one that is given, so the rate may be too low. On SiO₂ the precursor is taken up by reacting (Mo(CO)₆ → Mo(CO)₅* + CO), at about 10^-5 s⁻¹. Its calculated uptake is at least tenfold faster on SiO₂ by all 3 methods. It's under 10^-4 s⁻¹ on both by r²SCAN+rVV10 and rev-vdW-DF2."}, "run_times": {"about": "Measured hours of all the calculations that this pair draws on, most of which other records share. A card is a GPU.", "programs": ["dft", "dft", "PET-MAD-S 1.6.0", "simple-dftd3 1.7"], "r²SCAN+rVV10": {"core_hours": 519.43}, "rev-vdW-DF2": {"core_hours": 35.25}, "optB88-vdW": {"core_hours": 38.12}, "HSE06-D3(BJ)": {"core_hours": 7.72, "card_hours": 0.04}, "ωB97M-V": {"core_hours": 40.62, "card_hours": 0.08}, "searches, and other runs": {"core_hours": 122.43, "card_hours": 0.1}}}